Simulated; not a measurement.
{"formula": "NaCo3(HAsO4)2(AsO4)", "space_group": "C2/c", "property": "relaxed structure and formation energy", "method": {"name": "r²SCAN+U (U = 2.3 eV on Co)", "program": "dft", "known_error": "On oxides and halides with a U in our tests, it missed measured formation enthalpies by 0.03 eV per atom and volumes by 1% on average. Its competing phases and elements may have used any of our builds. Put on one zero, their energies agreed within 0.13 meV per atom in nine of ten, but about one magnetic run in fifty ended in another state."}, "notes": ["A learned potential took the relaxation's first steps, and DFT finished it. No distortion of lower symmetry was looked for, except any that an order of spins or orbitals brings, so the crystal may be unstable against one.", "The hull is built from a list of measured and predicted phases of these elements, in the same method. Most of those were relaxed by a learned potential and then loosely by DFT, which in a few left the potential's cell as it was.", "The energies of the metals with a U, and of O₂, F₂ and Cl₂, each have a shift that is fitted to measured formation enthalpies.", "A label such as Co1 counts that element's sites, in the structure's order.", "Our list of phases has no other structure of this formula, so none was compared.", "Its gap is called direct or indirect in the zone of the magnetic cell, which is twice as large as the crystal's primitive cell and folds its bands.", "In our tests on oxides, the gap in r²SCAN with a U missed measured ones by 0.5 eV on average, and was about as often too wide as too narrow.", "r²SCAN+U can choose the wrong magnetic order, or give one to a crystal that really has none."], "caution": "Some of these results are doubtful; see the notes after them.", "structure": {"cell": {"a": 12.037, "b": 12.39, "c": 6.789, "beta": 113.03}, "sites": [["Na", "4e", 0, -0.0065, 0.25], ["Co", "4e", 0, 0.7166, 0.25], ["Co", "8f", 0.2062, 0.1617, 0.6151], ["H", "8f", 0.1145, 0.4941, 0.8068], ["As", "4e", 0, 0.3146, 0.25], ["As", "8f", 0.2173, 0.1145, 0.1117], ["O", "8f", 0.0341, 0.2379, 0.4745], ["O", "8f", 0.1167, 0.3973, 0.2726], ["O", "8f", 0.1316, 0.4087, 0.8377], ["O", "8f", 0.1461, 0.0037, 0.5957], ["O", "8f", 0.152, 0.1773, 0.8737], ["O", "8f", 0.2124, 0.1878, 0.3152]], "relaxed_in": "r²SCAN+U (U = 2.3 eV on Co)", "before_relaxation": {"source": "a calculated one from the Materials Project", "space_group": "C2/c", "cell": {"a": 12.184, "b": 12.496, "c": 6.911, "beta": 113.15}, "sites": [["Na", "4e", 0, 0.0044, 0.25], ["Co", "4e", 0, 0.7222, 0.25], ["Co", "8f", 0.2071, 0.1623, 0.6148], ["H", "8f", 0.1133, 0.4955, 0.804], ["As", "4e", 0, 0.3146, 0.25], ["As", "8f", 0.2185, 0.1143, 0.1116], ["O", "8f", 0.0351, 0.237, 0.4751], ["O", "8f", 0.1175, 0.3984, 0.2726], ["O", "8f", 0.1292, 0.4083, 0.8346], ["O", "8f", 0.146, 0.0051, 0.593], ["O", "8f", 0.1526, 0.178, 0.872], ["O", "8f", 0.2103, 0.1884, 0.3139]]}}, "values": {"formation_energy_eV_per_atom": -1.486, "energy_above_hull_meV_per_atom": 0, "band_gap_eV": 3.04, "gap_is_direct": false, "least_direct_gap_eV": 3.07, "density_g_per_cm3": 4.41, "volume_Å3_per_atom": 11.09, "magnetic_order": "antiferromagnetic", "kind_of_order_is_decided_in_this_method": true, "net_moment_μB_per_formula_unit": 0.0, "dimensions_of_bonding": 3, "is_polar": false, "nearest_neighbours_Å": {"H–O": 1.08, "As–O": 1.67, "Co–O": 2.07, "Na–O": 2.32}, "neighbours": {"Na": "6 O (2 at 2.32, 2 at 2.37 and 2 at 2.71 Å) [distorted NaO₆ trigonal prism]", "Co1": "6 O (2 at 2.13 and 4 at 2.14 Å)", "Co2": "6 O at 2.07 to 2.13 Å [CoO₆ octahedron, angles 77 to 109°]", "H": "2 O at 1.08 and 1.37 Å (168° apart)", "As1 and As2": "4 O at 1.67 to 1.74 Å [AsO₄ tetrahedron, angles 106 to 113°]", "O1 and O6": "1 As at 1.67 to 1.71 Å and 2 Co at 2.07 to 2.14 Å", "O2": "1 H at 1.37 Å, 1 As at 1.70 Å and 1 Co at 2.10 Å (As–O–Co 121°)", "O3": "1 H at 1.08 Å, 1 As at 1.74 Å and 1 Co at 2.13 Å (As–O–Co 123°)", "O4": "1 As at 1.68 Å, 1 Co at 2.07 Å and 2 Na at 2.32 and 2.37 Å", "O5": "1 As at 1.69 Å, 2 Co at 2.11 and 2.14 Å and 1 Na at 2.71 Å"}, "shortest_distances_of_other_pairs_Å": {"Co–Co": 3.1, "Na–Na": 3.4, "Na–Co": 3.43}, "lowest_mixture_of_other_formulas": [{"formula": "Co2(AsO4)(OH)", "space_group": "Pnnm", "share_of_atoms": 0.514, "formation_energy_eV_per_atom": -1.389, "structure_is_from": "the Materials Project"}, {"formula": "CoAs2O6", "space_group": "P-31m", "share_of_atoms": 0.257, "formation_energy_eV_per_atom": -1.44, "structure_is_from": "the Materials Project"}, {"formula": "Na2HAsO4", "space_group": "P2_1", "share_of_atoms": 0.152, "formation_energy_eV_per_atom": -1.744, "structure_is_by_analogy": true}, {"formula": "NaH2AsO4", "space_group": "P2_1/c", "share_of_atoms": 0.076, "formation_energy_eV_per_atom": -1.503, "structure_is_from": "OQMD"}], "energy_above_that_mixture_meV_per_atom": -21}, "notes_on_the_results": {"notes": ["Through its 6 O, Na shares edges with 2 Na, 3 Co and 2 As, and corners with 2 Co and 2 As. Through its 6 O, Co1 shares edges with 1 Na and 2 Co, and corners with 6 As. Through its 6 O, Co2 shares edges with 1 Na and 2 Co, and corners with 1 Na and 6 As. Through its 4 O, As1 shares corners with 6 Co. Through its 4 O, As2 shares an edge with 1 Na, and corners with 1 Na and 6 Co.", "The formation energy is relative to bcc Na, Co's fitted energy, H₂ molecules, black As (not its usual form) and O₂'s fitted energy.", "The relaxed crystal is itself among the listed phases, one from the Materials Project, and the Materials Project or the COD lists a sample in its space group.", "Occupations of the d shells' natural orbitals, out of 1 for each spin, with U = 2.3 eV on Co: Co1, majority 1.00 × 3, 0.99 × 2 and minority 1.00, 0.99, 0.10, 0.09, 0.03; Co2, majority 1.00 × 3, 0.99 × 2 and minority 0.99 × 2, 0.11, 0.10, 0.04.", "The electrons with a U may settle in several states, and this is the lowest that a search found in this cell."]}, "run_times": {"relaxation_and_ground_state": ["The learned potential PET-OMat, first guess at the structure, which DFT may not use (42 atoms): 15 s on 4 vCPUs (AMD EPYC).", "r²SCAN+U single point, 29 runs (spin-polarised): from 15 s (42 atoms, 24 k-points, light settings) to 3.2 min (84 atoms, 48 k-points) on 16 vCPUs, summing to 16 min.", "r²SCAN+U single point (42 atoms, 24 k-points, light settings): 18 s on 4 vCPUs (AMD EPYC).", "r²SCAN+U search for the lowest filling of the orbitals (42 atoms, 9 k-points, spin-polarised, light settings): 14 min on 4 vCPUs (AMD EPYC).", "r²SCAN+U search for the lowest filling of the orbitals (84 atoms, 4 k-points, spin-polarised, light settings): 78 s on 16 vCPUs (AMD EPYC).", "r²SCAN+U relaxation (42 atoms, 24 k-points, spin-polarised, 7 steps): 50 s on 16 vCPUs (AMD EPYC).", "r²SCAN+U single point with band energies, 3 runs (84 atoms, 48 k-points, spin-polarised): from 1.9 min (bands at 29 k-points) to 3.2 min (bands at 76 k-points) on 16 vCPUs (AMD EPYC), summing to 7.4 min.", "Together these used 7.8 vCPU-hours."]}}